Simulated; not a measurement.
{"formula": "LaScO3", "space_group": "Pnma", "property": "the band gap in LAK, TASK, mTASK or HLE17, semilocal stand-ins for a hybrid", "method": {"name": "a meta-GGA made for gaps, starting from the crystal as relaxed in r²SCAN", "program": "VASP 6.6.1", "settings": {"functional": "mTASK"}, "run_in": "mTASK", "in_general": "Each meta-GGA is self-consistent on the ground state's structure and magnetic order, without spin–orbit coupling. Against measured gaps, our mean signed errors for s–p semiconductors and for insulators over 4.5 eV were: TASK +0.1 and −0.5 eV, mTASK +0.4 and +0.5, LAK −0.2 and −2.4, HLE17 −0.3 and −1.7, and r²SCAN −0.6 and −2.5. All were low for oxides with empty d shells, and TASK averaged −0.7 in oxides and fluorides. VASP gives the levels, and our own scripts find the band edges. Any check in GPAW calls Libxc through a wrapper of our own for LAK and HLE17, and makes some of its PAW files afresh."}, "values": {"band_gap_in_mTASK_in_eV": 5.45, "excess_of_the_least_direct_gap_over_the_band_gap_in_mTASK_in_eV": 0}, "structure": {"cell": {"a": 5.796, "b": 8.097, "c": 5.678}, "sites": [["La", "4c", 0.0438, 0.25, 0.4891], ["Sc", "4a", 0, 0, 0], ["O", "4c", 0.4679, 0.25, 0.598], ["O", "8d", 0.2042, 0.5522, 0.7043]], "relaxed_in": "r²SCAN", "starting_structure": "a measured one from the Crystallography Open Database"}, "notes_on_the_results": {"notes": ["Band gap in mTASK, by VASP, on the structure that r²SCAN gave: 5.45 eV, direct, at Γ.", "Band gap in r²SCAN itself, by our DFT code in the ground state: 4.50 eV, direct, at Γ."]}, "run_times": {"this_calculation": ["VASP, mTASK ground state and band-edge search (20 atoms, 36 k-points): 20 min on 16 vCPUs (Intel Xeon)."]}}